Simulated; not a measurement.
{"material": "amorphous La₂O₃", "defect": "Rh in place of La", "method": "These results are calculated by density functional theory, in the hybrid HSE06 unless a key names another functional. The film is modelled by 6 periodic cells, with no surface, which were chosen from 9 for a low energy and a wide gap. First the learned potential PET-MAD-S 1.6 quenched them from the melt at about 400 K/ps, with springs to keep hot anions from pairing. r²SCAN then aged each by keeping whichever of over 100 local disturbances lowered it, and r²SCAN+rVV10 relaxed it to zero stress. Plain r²SCAN then relaxed its atoms once more. Each site is a random La atom of a cell. The film only relaxes about the defect, and isn't melted or annealed with it, so an impurity that was there during growth may be bonded otherwise. Our plane-wave PAW DFT code relaxed each charge at fixed volume and spin, first in r²SCAN (500 eV) from distorted starts and from the neighbouring charges' structures, and then in HSE06 (450 eV) from the best of those, at Γ. Spin–orbit coupling and zero-point motion are left out. Charged cells have Kumagai and Oba's correction, and vertical levels that of Gake et al., both in our own code, with the film's dielectric constants from perturbation theory in r²SCAN, at Γ in one to three of its cells.", "known_error": "In our tests, mostly on vacancies, H and main-group guests in oxides and nitrides, a site's thermodynamic level in HSE06 moved by 0.05 eV in VASP at the same structures (root mean square), by 0.2 in a cell four times as large, and by 0.2 with 60% more starts, which moved a mean of six sites by 0.1. Most hardly moved, and a few by 1 eV or more. Those starts moved HSE06's vertical levels by 0.4 eV, and formation energies in both HSE06 and r²SCAN by 0.2, apart from two sites in Si₃N₄. Where we compared them, HSE06's gaps of such cells lay from about 1.5 eV under measured ones (SiO₂ and AlN) to about 1 over (Nb₂O₅), so whether a level near an edge is in a real film's gap isn't settled.", "check_against_measurements": "In HSE06, eleven vertical levels in amorphous oxides were 0.9 eV from measured absorption, photoemission and detrapping energies (root mean square), which misses our bar of 0.6, though an absorption also has the attraction that these leave out. The error in a change was 1.2 eV, against 2.1 for predicting none. HSE06's thermodynamic levels in two silicate glasses failed against redox potentials in melts: under 80% of pairs were in order, and changes were worse than predicting none. A melt compensates each charge and these cells don't, and the errors follow the defect's charge, by about 1 eV for each unit.", "definitions": "A level is the Fermi level at which two relaxed charges are equal in energy, whatever barrier lies between them. A vertical level keeps the atoms of its first charge, and has no attraction between electron and hole. Each method's edges are its own highest filled and lowest empty levels of the same cell with nothing added. They can be tail states, and they and the film's own traps can lie on the miscoordinated atoms that a fast quench leaves. U is the level at which a charge gains an electron less that at which it loses one. It is given only at sites where every carrier is on or beside the defect, and the spin on the Rh changes in both steps with no bond between anions made or broken, so its mean needn't be the difference of the mean levels. A carrier counts as spread if under about half of it lies in a sphere of 15 atoms' volume. So small a cell can't hold a shallow, hydrogen-like state. A state with no unpaired electron is spin-restricted. Each method has its own state of each charge, which is the lowest that it found, except that one with a spread carrier has to be 0.7 eV lower to count, and one with a carrier trapped elsewhere 0.5 eV. Charges that weren't tried can be lower, as the film itself can trap further carriers. A bond is any contact within 0.45 Å of the covalent radii's sum that no third atom bridges at over 80°. Formation energies have the Fermi level at the method's own valence edge, and exchange atoms with fcc Rh and double hcp La. They leave out what the glass itself gained, where undoing the defect shows a gain. If the Rh held all the change, its formal valence would be the charge plus 3.", "charges_tried": ["+1", "0", "−1", "−2"], "sites": 5, "further_sites_left_out_as_their_cells_began_to_crystallise_in_the_search": ["site 5 of 6"], "levels": [{"charges": "+1/0", "above_valence_edge_in_hse06_ev": {"mean": 1.51, "standard_deviation": 0.3, "sites": 5}, "below_conduction_edge_in_hse06_ev": {"mean": 3.26, "standard_deviation": 0.39, "sites": 5}, "above_valence_edge_by_site_in_hse06_ev": [1.41, 1.23, 2.0, 1.33, 1.56], "above_valence_edge_in_r2scan_ev": {"mean": 1.02, "standard_deviation": 0.24, "sites": 5}}, {"charges": "0/−1", "above_valence_edge_in_hse06_ev": {"mean": 2.22, "standard_deviation": 0.15, "sites": 5}, "below_conduction_edge_in_hse06_ev": {"mean": 2.55, "standard_deviation": 0.22, "sites": 5}, "above_valence_edge_by_site_in_hse06_ev": [2.16, 2.01, 2.31, 2.39, 2.24], "above_valence_edge_in_r2scan_ev": {"mean": 1.67, "standard_deviation": 0.13, "sites": 5}}, {"charges": "−1/−2", "above_valence_edge_in_hse06_ev": {"mean": 3.02, "standard_deviation": 0.16, "sites": 5}, "below_conduction_edge_in_hse06_ev": {"mean": 1.75, "standard_deviation": 0.24, "sites": 5}, "above_valence_edge_by_site_in_hse06_ev": [3.09, 2.75, 3.03, 3.04, 3.18], "above_valence_edge_in_r2scan_ev": {"mean": 2.26, "standard_deviation": 0.18, "sites": 5}}], "vertical_levels": [{"from_charge": "+1", "to_charge": "0", "above_valence_edge_in_hse06_ev": {"mean": 2.56, "standard_deviation": 0.35, "sites": 5}, "below_conduction_edge_in_hse06_ev": {"mean": 2.21, "standard_deviation": 0.44, "sites": 5}, "above_valence_edge_by_site_in_hse06_ev": [2.39, 2.32, 3.17, 2.34, 2.57]}, {"from_charge": "0", "to_charge": "+1", "above_valence_edge_in_hse06_ev": {"mean": 0.51, "standard_deviation": 0.26, "sites": 5}, "below_conduction_edge_in_hse06_ev": {"mean": 4.26, "standard_deviation": 0.35, "sites": 5}, "above_valence_edge_by_site_in_hse06_ev": [0.48, 0.2, 0.9, 0.37, 0.62]}, {"from_charge": "0", "to_charge": "−1", "above_valence_edge_in_hse06_ev": {"mean": 3.42, "standard_deviation": 0.41, "sites": 4}, "below_conduction_edge_in_hse06_ev": {"mean": 1.39, "standard_deviation": 0.5, "sites": 4}, "above_valence_edge_by_site_in_hse06_ev": [3.2, 3.04, 3.98, 3.44, null], "notes_on_hse06": ["At 1 of the 5 sites there is no value, as a carrier lay away from the defect, the orbital nearest the gap wasn't the defect's, the changed state wasn't found on it, or a calculation failed. The mean leaves such sites out."]}, {"from_charge": "−1", "to_charge": "0", "above_valence_edge_in_hse06_ev": {"mean": 1.11, "standard_deviation": 0.2, "sites": 5}, "below_conduction_edge_in_hse06_ev": {"mean": 3.66, "standard_deviation": 0.2, "sites": 5}, "above_valence_edge_by_site_in_hse06_ev": [1.13, 1.01, 1.27, 1.32, 0.84]}, {"from_charge": "−1", "to_charge": "−2", "above_valence_edge_in_hse06_ev": {"mean": 4.04, "standard_deviation": 0.29, "sites": 5}, "below_conduction_edge_in_hse06_ev": {"mean": 0.73, "standard_deviation": 0.31, "sites": 5}, "above_valence_edge_by_site_in_hse06_ev": [4.15, 3.68, 4.36, 4.21, 3.77]}, {"from_charge": "−2", "to_charge": "−1", "above_valence_edge_in_hse06_ev": {"mean": 1.79, "standard_deviation": 0.24, "sites": 5}, "below_conduction_edge_in_hse06_ev": {"mean": 2.98, "standard_deviation": 0.17, "sites": 5}, "above_valence_edge_by_site_in_hse06_ev": [1.94, 1.77, 1.79, 2.04, 1.42]}], "u_by_charge_in_hse06_ev": {"0": {"mean": 0.71, "standard_deviation": 0.27, "sites": 5}, "−1": {"mean": 0.8, "standard_deviation": 0.13, "sites": 5}}, "states_in_hse06": [{"charge": "+1", "sites_by_where_its_carriers_lie": {"on or beside the defect": 5}, "sites_where_it_is_the_lowest_of_the_charges_tried_somewhere_in_the_gap": 5, "sites_by_unpaired_electrons": {"3": 3, "1": 2}, "sites_by_element_with_most_spin": {"Rh": 5}, "spin_on_the_added_Rh_where_the_state_has_unpaired_electrons": {"mean": 1.32, "standard_deviation": 0.62, "sites": 5}, "bonds_of_the_added_Rh": {"O": {"mean_number": 4.6, "mean_length_angstrom": 1.95}}, "formation_energy_in_r2scan_ev": {"mean": 6.44, "standard_deviation": 0.34, "sites": 5}}, {"charge": "0", "sites_by_where_its_carriers_lie": {"on or beside the defect": 5}, "sites_where_it_is_the_lowest_of_the_charges_tried_somewhere_in_the_gap": 5, "sites_by_unpaired_electrons": {"2": 3, "0": 2}, "sites_by_element_with_most_spin": {"Rh": 3}, "spin_on_the_added_Rh_where_the_state_has_unpaired_electrons": {"mean": 1.38, "standard_deviation": 0.06, "sites": 3}, "bonds_of_the_added_Rh": {"O": {"mean_number": 4.6, "mean_length_angstrom": 2.03}}, "formation_energy_in_r2scan_ev": {"mean": 7.46, "standard_deviation": 0.36, "sites": 5}}, {"charge": "−1", "sites_by_where_its_carriers_lie": {"on or beside the defect": 5}, "sites_where_it_is_the_lowest_of_the_charges_tried_somewhere_in_the_gap": 5, "sites_by_unpaired_electrons": {"1": 5}, "sites_by_element_with_most_spin": {"Rh": 5}, "spin_on_the_added_Rh_where_the_state_has_unpaired_electrons": {"mean": 0.83, "standard_deviation": 0.03, "sites": 5}, "bonds_of_the_added_Rh": {"O": {"mean_number": 4.0, "mean_length_angstrom": 2.06}}, "formation_energy_in_r2scan_ev": {"mean": 9.13, "standard_deviation": 0.43, "sites": 5}}, {"charge": "−2", "sites_by_where_its_carriers_lie": {"on or beside the defect": 5}, "sites_where_it_is_the_lowest_of_the_charges_tried_somewhere_in_the_gap": 5, "sites_by_unpaired_electrons": {"0": 4, "2": 1}, "sites_by_element_with_most_spin": {"Rh": 1}, "spin_on_the_added_Rh_where_the_state_has_unpaired_electrons": {"mean": 1.56, "sites": 1}, "bonds_of_the_added_Rh": {"O": {"mean_number": 3.8, "mean_length_angstrom": 2.13}, "La": {"mean_number": 0.2, "mean_length_angstrom": 3.15}}, "formation_energy_in_r2scan_ev": {"mean": 11.39, "standard_deviation": 0.55, "sites": 5}}], "film": {"cells": 6, "atoms_in_a_cell": {"La": 42, "O": 63}, "atoms_of_all_its_cells_by_number_of_bonds_in_r2scan": {"La": {"5": 21, "6": 139, "7": 86, "8": 6}, "O": {"3": 15, "4": 277, "5": 82, "6": 4}}, "density_in_r2scan_rvv10_g_per_cm3": 6.2, "static_dielectric_constant_in_r2scan": 27.33, "electronic_dielectric_constant_in_r2scan": 4.31, "gap_in_hse06_ev": 4.76, "gap_in_r2scan_ev": 3.74, "cells_found_to_trap_one_hole_stably_with_nothing_added_in_hse06": "6 of 6", "level_of_that_hole_above_valence_edge_in_hse06_ev": {"mean": 0.87, "standard_deviation": 0.08, "sites": 6}, "cells_found_to_trap_one_electron_stably_with_nothing_added_in_hse06": "6 of 6", "level_of_that_electron_above_valence_edge_in_hse06_ev": {"mean": 4.09, "standard_deviation": 0.18, "sites": 6}}, "run_times": ["a batch of r²SCAN relaxations in our DFT code, 147 runs (105 atoms): 15 to 749 s each on 16 vCPUs (AMD EPYC, Intel Xeon).", "a batch of HSE06 relaxations in our DFT code, 45 runs (105 atoms): 57 to 1,498 s each on 16 vCPUs (AMD EPYC).", "a batch of HSE06 single points in our DFT code, 6 runs (105 atoms): 733 to 907 s each on 16 vCPUs (AMD EPYC)."]}